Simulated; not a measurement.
{"material": "amorphous SiO₂/largely crystalline HfO₂ with an oxide layer of 50% Na and 50% Tc, at 10.9×10¹⁴ cations/cm²", "family": "thinner and thicker dipole layers between amorphous silica and largely crystalline hafnia", "design": {"dopant": "Na", "codopant": "Tc", "share": 50, "cations": 12}, "added_cations_1e14_per_cm2": {"Na": 5.44, "Tc": 5.44}, "method": "Learned potentials made this structure. NEP89 quenched the two films, and PET-MAD relaxed them, and then, with every mass set to 25 u, melted the middle of the stack at 5000 K, held it at 3200 K for 4.5 ps, cooled it to 1400 K in 9 ps and then to 100 K, and relaxed it. r²SCAN at 500 eV (PAW, Γ point, dipole correction) then relaxed it for up to 12 steps, towards 0.12 eV/Å. Atoms tagged 0 stayed where the potentials put them, and those tagged 2 moved as one body. The undoped stacks' and crystalline oxides' values were calculated beforehand in the DFT code, with the same PAW files. A threshold shift is the vacuum step of a blank, which is the same stack with a layer of HfO₂, less this stack's. In trials with Tc alone, at eight cations a cell, no chain of bonds joined the silica to the hafnia in 8 of 11 cells. The shift of such a cell is that of two separate faces with the oxide between them, and not of a bonded gate stack. The blank's layer has as many cations as this one. What HSE06 adds to the blank is taken from a blank with eight. No cell was tested for whether bonds still join the silica to the hafnia.", "check_against_measurements": "At this dose the method failed its check. With La, Al and Y, mean shifts from the blank were 0.37 V off, where predicting no shift gives 0.29, though the three came out in the measured order. From the stack with no layer, which wasn't the check's zero, they were 0.20 V off. The measured values were interpolated or scaled from other doses, and the other elements and quantities are unchecked at this one. No measured shift was compared for Na. No measured shift was compared for Tc.", "limits": "There is no silicon channel, gate metal or fixed charge, and the layer was put at the interface by hand. The potentials have no explicit long-range electrostatics. PET-MAD's energies favour large dipoles more than r²SCAN's do, so it probably exaggerates differences between layers. The slab's free faces can set its gap. The melt's height is fixed by an assumed volume for each oxide, which the added thickness mostly repeats.", "note": "This is one small glass. Its step scatters from glass to glass by 0.6 to 1.2 V, depending on the layer, so only the mean of many is a prediction. A state's shares are as the DFT code divides it among the atoms, and another division would give other shares.", "zero_of_the_shifts": "The blank only adds HfO₂ to HfO₂, which should shift nothing, yet its vacuum step lies 0.41 ± 0.05 V from that of the stack with no layer, for an unknown cause. So the zero of these shifts is unsure by about that much, and those from the blank were mostly more negative than the measured ones.", "r2SCAN": {"vacuum_step_hafnia_less_silica_eV": 0.013, "slab_gap_eV": 1.538, "highest_filled_state_shares": {"O": 0.95, "Si": 0.05, "Hf": 0.0, "Na": 0.0, "Tc": 0.0}, "lowest_empty_state_shares": {"O": 0.51, "Si": 0.0, "Hf": 0.01, "Na": 0.0, "Tc": 0.48}, "threshold_shift_V": -1.577, "largest_force_left_eV_per_angstrom": 0.881, "dopants": {"Na": {"effective_coordination_number": 4.63, "oxygen_bond_angstrom": 2.422, "share_of_its_oxygens_on_Si": 0.46, "share_of_its_oxygens_on_Hf": 0.19}, "Tc": {"effective_coordination_number": 3.96, "oxygen_bond_angstrom": 1.714, "share_of_its_oxygens_on_Si": 0.04, "share_of_its_oxygens_on_Hf": 0.42}}, "Si_O_Si_bridges": 47, "oxygens_on_one_Si": 3, "O_O_bonds": 0}, "structure_from_the_learned_potentials": {"cell_angstrom": [10.5, 10.5, 32.0], "elements": "O O O O O O Si O O O O O Si Si O O Si O O Si O O Si Si O O O Si O Si Si O O O O O Si O O O Si O O Si Si Si O Si Si Si Si Si O O Si Si O O O O O Si O O Si O O O O O O O Hf O Hf Hf O Hf Hf Hf O Hf O O O O O O O Hf Hf O Hf Hf O O O O Hf O O O Hf O O O O Hf O O O O O Hf O O O Hf Hf Hf O Hf O O O Hf Hf O O O O O O O O O O Hf Hf O O O Hf O O Na O O O O Na O O O O O Tc Na Na O Tc O O O Tc Tc Tc O O O O O O O Na Na O O O Tc", "tags": "110111010000111101000011111101010110011010100010111110011111100110000001211121212222122121212111212211212112111221112111122221221122122221211122111111111111111111111111111111111111", "positions_angstrom": [[9.291, 3.001, 11.605], [2.121, 9.725, 13.198], [5.738, 10.232, 6.199], [4.508, 9.166, 12.842], [2.899, 7.647, 11.372], [4.684, 1.862, 10.293], [6.43, 6.566, 7.427], [1.018, 7.122, 13.769], [1.25, 0.537, 7.312], [0.655, 1.933, 5.191], [3.642, 8.702, 6.637], [6.142, 5.999, 8.949], [5.064, 2.101, 11.961], [4.974, 6.681, 9.946], [10.065, 1.307, 8.978], [6.981, 8.892, 12.688], [0.728, 7.141, 7.828], [2.243, 1.861, 9.35], [9.621, 7.134, 5.281], [8.644, 1.46, 8.166], [10.139, 5.967, 7.585], [3.02, 0.403, 5.519], [4.362, 5.202, 12.445], [9.68, 0.487, 14.386], [5.38, 6.493, 12.99], [8.071, 0.607, 11.385], [8.098, 0.383, 14.045], [1.327, 5.705, 12.909], [0.461, 9.756, 5.086], [5.579, 8.057, 12.369], [0.999, 1.764, 8.348], [4.508, 5.374, 10.803], [2.16, 6.698, 7.175], [1.004, 7.498, 9.332], [6.62, 2.833, 11.455], [4.944, 6.432, 6.712], [1.363, 0.512, 5.695], [7.859, 2.367, 9.293], [4.96, 1.922, 15.915], [7.773, 0.113, 7.94], [3.568, 0.914, 9.553], [8.379, 9.39, 5.769], [0.487, 5.41, 18.485], [7.14, 9.61, 6.826], [4.124, 10.233, 6.576], [3.674, 7.267, 7.348], [3.669, 1.211, 12.527], [10.28, 2.947, 6.176], [1.426, 7.432, 10.868], [7.278, 0.003, 12.683], [0.862, 8.677, 13.17], [8.02, 2.21, 10.953], [10.284, 1.822, 13.711], [0.056, 8.493, 7.232], [9.87, 8.713, 5.78], [3.334, 10.132, 12.185], [10.294, 9.529, 14.059], [0.401, 8.506, 11.634], [4.716, 3.611, 12.687], [0.893, 5.943, 11.379], [8.482, 3.892, 13.963], [9.252, 5.818, 6.229], [8.962, 2.128, 6.714], [5.727, 7.814, 10.786], [9.741, 3.32, 13.185], [9.746, 4.379, 5.585], [3.961, 7.389, 8.943], [6.796, 8.162, 7.49], [7.65, 5.815, 6.634], [4.055, 0.388, 8.07], [0.745, 3.134, 7.492], [3.227, 10.172, 10.543], [5.109, 6.436, 25.384], [3.651, 4.992, 22.519], [4.923, 6.006, 18.974], [1.83, 6.648, 19.331], [5.109, 2.552, 26.857], [6.242, 8.996, 23.099], [3.359, 3.848, 26.487], [7.898, 8.108, 19.967], [1.609, 2.553, 26.859], [6.86, 9.099, 26.485], [10.359, 0.07, 25.099], [6.859, 2.599, 24.903], [8.622, 6.514, 23.186], [5.112, 7.804, 26.855], [5.109, 10.245, 26.909], [5.092, 0.989, 18.721], [3.357, 2.598, 24.902], [10.405, 7.281, 22.587], [3.359, 9.099, 26.485], [6.976, 10.468, 22.178], [6.857, 3.848, 26.487], [9.686, 4.901, 19.929], [7.001, 3.946, 22.574], [10.414, 0.87, 21.115], [3.359, 0.071, 25.095], [9.946, 3.385, 16.187], [8.607, 6.435, 25.385], [10.363, 7.849, 24.898], [1.642, 1.164, 23.251], [8.688, 1.517, 23.304], [10.36, 9.096, 26.486], [2.968, 4.55, 19.757], [3.36, 5.321, 25.098], [6.006, 7.672, 19.063], [4.12, 2.39, 21.341], [1.609, 6.435, 25.383], [5.09, 4.004, 18.056], [8.162, 6.121, 20.385], [5.478, 9.131, 16.887], [8.61, 7.804, 26.856], [8.609, 10.245, 26.914], [6.785, 5.784, 22.098], [6.995, 3.772, 16.089], [1.664, 3.394, 21.836], [10.36, 2.596, 24.905], [6.863, 2.003, 22.683], [10.409, 2.17, 22.515], [3.35, 0.549, 22.468], [0.242, 2.283, 18.395], [5.11, 1.185, 25.384], [3.36, 7.848, 24.9], [1.609, 4.994, 26.91], [5.109, 4.995, 26.912], [0.862, 9.714, 20.641], [1.609, 1.185, 25.387], [8.61, 2.554, 26.86], [2.707, 0.096, 20.688], [5.513, 5.189, 20.668], [8.606, 4.994, 26.913], [6.858, 5.321, 25.097], [1.621, 6.428, 23.31], [6.863, 7.849, 24.899], [1.609, 7.803, 26.854], [6.862, 0.073, 25.097], [1.61, 10.244, 26.912], [3.279, 7.37, 22.601], [10.358, 3.849, 26.489], [9.594, 8.528, 21.079], [3.436, 7.064, 20.641], [6.78, 7.913, 21.582], [8.611, 1.186, 25.388], [10.357, 5.321, 25.099], [4.339, 4.586, 15.402], [7.636, 5.998, 13.929], [5.24, 6.773, 23.232], [5.974, 0.953, 12.859], [7.352, 10.092, 19.525], [9.736, 0.666, 16.02], [6.77, 2.485, 14.359], [7.19, 7.925, 15.271], [7.634, 1.71, 17.807], [3.266, 6.475, 17.976], [0.442, 6.167, 20.961], [1.788, 0.354, 17.238], [3.223, 3.878, 21.332], [5.874, 3.706, 9.457], [4.262, 10.431, 15.025], [4.279, 9.23, 22.688], [0.198, 0.824, 17.559], [5.088, 1.25, 23.326], [2.907, 5.383, 13.104], [1.444, 8.528, 19.127], [8.56, 4.324, 16.523], [4.335, 3.389, 16.587], [6.661, 7.876, 16.883], [8.154, 8.149, 17.806], [10.064, 10.207, 18.681], [1.519, 8.697, 22.259], [0.493, 4.389, 13.4], [2.694, 3.116, 16.943], [6.926, 2.2, 20.5], [6.0, 6.268, 16.991], [3.855, 9.311, 19.054], [1.328, 4.909, 16.443], [9.652, 3.538, 21.299], [8.859, 5.909, 15.97], [8.447, 4.385, 18.275], [6.734, 1.156, 19.126]]}, "structure_after_r2SCAN": {"cell_angstrom": [10.5, 10.5, 32.0], "elements": "O O O O O O Si O O O O O Si Si O O Si O O Si O O Si Si O O O Si O Si Si O O O O O Si O O O Si O O Si Si Si O Si Si Si Si Si O O Si Si O O O O O Si O O Si O O O O O O O Hf O Hf Hf O Hf Hf Hf O Hf O O O O O O O Hf Hf O Hf Hf O O O O Hf O O O Hf O O O O Hf O O O O O Hf O O O Hf Hf Hf O Hf O O O Hf Hf O O O O O O O O O O Hf Hf O O O Hf O O Na O O O O Na O O O O O Tc Na Na O Tc O O O Tc Tc Tc O O O O O O O Na Na O O O Tc", "tags": "110111010000111101000011111101010110011010100010111110011111100110000001211121212222122121212111212211212112111221112111122221221122122221211122111111111111111111111111111111111111", "positions_angstrom": [[9.297, 2.958, 11.564], [2.109, 9.718, 13.168], [5.738, 10.232, 6.199], [4.502, 9.169, 12.812], [2.903, 7.625, 11.34], [4.678, 1.846, 10.328], [6.43, 6.566, 7.427], [1.01, 7.115, 13.747], [1.25, 0.537, 7.312], [0.655, 1.933, 5.191], [3.642, 8.702, 6.637], [6.142, 5.999, 8.949], [5.078, 2.108, 12.01], [4.979, 6.69, 9.958], [10.067, 1.302, 8.969], [6.95, 8.905, 12.817], [0.728, 7.141, 7.828], [2.248, 1.859, 9.342], [9.621, 7.134, 5.281], [8.644, 1.46, 8.166], [10.139, 5.967, 7.585], [3.02, 0.403, 5.519], [4.334, 5.2, 12.452], [9.729, 0.488, 14.393], [5.332, 6.497, 13.019], [8.027, 0.584, 11.477], [8.123, 0.367, 14.163], [1.28, 5.677, 12.908], [0.461, 9.756, 5.086], [5.583, 8.051, 12.403], [0.999, 1.764, 8.348], [4.52, 5.377, 10.812], [2.16, 6.698, 7.175], [1.002, 7.497, 9.328], [6.602, 2.799, 11.456], [4.944, 6.432, 6.712], [1.363, 0.512, 5.695], [7.845, 2.324, 9.311], [4.736, 2.202, 15.947], [7.773, 0.113, 7.94], [3.572, 0.916, 9.558], [8.379, 9.39, 5.769], [-0.339, 5.123, 18.905], [7.14, 9.61, 6.826], [4.124, 10.233, 6.576], [3.674, 7.267, 7.348], [3.687, 1.19, 12.547], [10.28, 2.947, 6.176], [1.422, 7.413, 10.862], [7.26, 0.022, 12.809], [0.857, 8.664, 13.153], [8.004, 2.172, 10.976], [10.289, 1.817, 13.69], [0.056, 8.493, 7.232], [9.87, 8.713, 5.78], [3.327, 10.126, 12.172], [10.294, 9.52, 14.042], [0.408, 8.496, 11.618], [4.714, 3.619, 12.706], [0.886, 5.935, 11.368], [8.398, 3.781, 13.93], [9.252, 5.818, 6.229], [8.962, 2.128, 6.714], [5.754, 7.802, 10.819], [9.68, 3.299, 13.162], [9.746, 4.379, 5.585], [3.961, 7.389, 8.943], [6.796, 8.162, 7.49], [7.65, 5.815, 6.634], [4.055, 0.388, 8.07], [0.745, 3.134, 7.492], [3.21, 10.172, 10.537], [4.345, 6.1, 25.631], [2.94, 4.738, 22.672], [4.243, 6.162, 19.337], [1.064, 6.39, 19.664], [4.344, 2.216, 27.104], [5.428, 9.066, 23.437], [2.594, 3.512, 26.734], [6.948, 8.324, 20.621], [0.845, 2.217, 27.107], [6.096, 8.764, 26.732], [9.595, -0.266, 25.346], [6.094, 2.263, 25.15], [7.947, 6.133, 23.471], [4.347, 7.469, 27.102], [4.344, 9.909, 27.156], [4.548, 0.673, 19.124], [2.592, 2.262, 25.15], [9.654, 7.139, 22.938], [2.595, 8.763, 26.732], [6.284, 10.088, 21.979], [6.092, 3.513, 26.734], [8.829, 4.896, 20.408], [5.819, 3.646, 22.87], [9.682, 0.779, 21.278], [2.595, -0.265, 25.343], [9.332, 3.278, 16.722], [7.842, 6.099, 25.632], [9.598, 7.513, 25.146], [0.818, 0.863, 23.501], [7.846, 1.197, 23.513], [9.595, 8.76, 26.733], [2.057, 4.116, 20.172], [2.596, 4.985, 25.345], [5.184, 7.945, 19.558], [3.195, 2.048, 21.857], [0.844, 6.099, 25.63], [4.397, 4.106, 18.123], [7.446, 6.258, 20.774], [5.308, 9.307, 17.07], [7.845, 7.468, 27.103], [7.844, 9.91, 27.161], [6.055, 5.572, 22.474], [6.766, 4.212, 16.141], [0.704, 3.321, 22.456], [9.595, 2.26, 25.152], [6.081, 1.756, 22.816], [9.578, 1.95, 22.777], [2.496, 0.152, 22.746], [0.712, 2.153, 18.274], [4.346, 0.85, 25.632], [2.596, 7.512, 25.148], [0.844, 4.658, 27.158], [4.344, 4.659, 27.159], [0.067, 9.527, 20.933], [0.844, 0.849, 25.634], [7.846, 2.218, 27.107], [1.938, -0.126, 20.932], [5.009, 5.21, 20.819], [7.841, 4.658, 27.16], [6.093, 4.985, 25.345], [0.867, 6.184, 23.574], [6.098, 7.513, 25.147], [0.844, 7.467, 27.101], [6.097, -0.263, 25.344], [0.845, 9.908, 27.16], [2.56, 7.039, 22.884], [9.594, 3.513, 26.736], [8.836, 8.504, 21.579], [2.733, 6.764, 20.886], [6.045, 7.675, 22.244], [7.846, 0.85, 25.635], [9.592, 4.985, 25.346], [4.296, 4.925, 15.421], [7.335, 5.746, 14.31], [4.409, 6.351, 23.54], [5.985, 1.014, 13.021], [7.182, 10.195, 19.494], [9.97, 0.678, 16.023], [6.774, 2.47, 14.679], [6.954, 7.724, 15.673], [6.733, 1.909, 17.926], [2.486, 6.218, 18.297], [-0.278, 6.051, 21.317], [1.813, -0.167, 17.42], [2.253, 3.519, 21.755], [5.865, 3.715, 9.511], [4.3, 10.67, 14.948], [3.533, 8.873, 22.876], [0.348, 0.655, 17.616], [4.481, 0.625, 23.534], [2.86, 5.339, 13.065], [0.586, 8.245, 19.485], [8.169, 4.448, 17.095], [3.968, 3.659, 16.491], [6.285, 7.9, 17.225], [7.587, 8.017, 18.362], [9.894, 10.344, 18.74], [0.849, 8.535, 22.561], [0.408, 4.391, 13.383], [2.282, 3.381, 16.423], [6.325, 2.107, 20.718], [5.401, 6.414, 17.484], [3.132, 9.319, 19.277], [0.744, 4.984, 16.843], [8.726, 3.421, 21.708], [8.802, 5.949, 16.596], [7.603, 4.37, 18.754], [6.181, 1.1, 19.299]]}, "run_times": ["melt and quench of 2 cells with the learned potential PET-MAD, 64 runs (180 atoms): 3,535 to 6,091 s each on 4 vCPUs (AMD EPYC).", "r²SCAN relaxation, 128 runs (180 atoms): 208 to 1,401 s each on 16 vCPUs (AMD EPYC, Intel Xeon).", "HSE06 single point (180 atoms): 2,008 s on 16 vCPUs (AMD EPYC)."]}